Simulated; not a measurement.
{"formula": "Ti5Nb", "space_group": "Amm2", "property": "magnetic ground state among collinear orders", "method": {"name": "r²SCAN", "program": "dft", "known_error": "On metals with no moment on V to Ni or in an f shell in our tests, it told rightly whether a magnet has a net moment or is an antiferromagnet in 4 of 7, gave moments to 7 of 18 that have no magnetic order, and made weak magnets' moments several times too large. Its competing phases and elements may have used any of our builds. Put on one zero, their energies agreed within 0.13 meV per atom in nine of ten, but about one magnetic run in fifty ended in another state."}, "notes": ["The moments are spins alone, and a site's is that within a sphere whose radius is about 0.4 of its atom's shortest bond.", "A label such as Ti1 counts that element's sites, in the structure's order."], "caution": "Some of these results are doubtful; see the notes after them.", "structure": {"cell": {"a": 4.449, "b": 3.293, "c": 14.373}, "sites": [["Ti", "2a", 0, 0, 0], ["Ti", "2a", 0, 0, 0.331], ["Ti", "2a", 0, 0, 0.664], ["Ti", "2b", 0.5, 0, 0.1943], ["Ti", "2b", 0.5, 0, 0.8627], ["Nb", "2b", 0.5, 0, 0.5263]], "relaxed_in": "r²SCAN", "starting_structure": "a calculated one from the Alexandria database"}, "values": {"magnetic_order": "antiferromagnetic", "kind_of_order_is_decided_in_this_method": true, "net_moment_μB_per_formula_unit": 0.0, "site_moments_μB": {"Ti1": [0.64, -0.64], "Ti2": [0.52, -0.52], "Ti3": [0.3, -0.3], "Ti4": [0.62, -0.62], "Ti5": [0.66, -0.66], "Nb": [0.16, -0.16]}, "list_of_orders": [{"order": "the ground state's order (spins opposed in half of the Ti3–Ti4 pairs at 2.80 Å and half of the Ti2–Ti3 pairs at 2.91 Å)", "energy_meV_per_magnetic_atom": -12.9}, {"order": "spins opposed in none of the Ti3–Ti4 pairs at 2.80 Å and all of the Ti2–Ti3 pairs at 2.91 Å (0.3 μB on Ti)", "energy_meV_per_magnetic_atom": 0}]}, "ground_state": {"method": "r²SCAN", "program": "dft", "energy_above_hull_meV_per_atom": 66}, "notes_on_the_results": {"notes": ["By their coarse meshes of k-points, the list's energies can be several meV off.", "Started from a learned potential's guess instead, DFT relaxes the crystal into another form, with space group Amm2 and 17.50 Å³ per atom, which is 7 meV per atom lower, and which the energy above the hull doesn't count. That form is antiferromagnetic, with moments of up to 0.49 μB within atomic spheres.", "Spins are opposed in half of the Ti2–Ti5 pairs at 2.80 Å and in half of the Ti4–Ti5 pairs at 2.93 Å. Only some starts reach its moments, and DFT often gives such a metal moments that the real one lacks, so this one's may not be real.", "This is the lowest state found from 19 collinear starts. The list's distances and energies, per magnetic atom, are from rougher runs with fewer k-points, on one structure close to the final one. With the two compared states relaxed and with the full k-points, this state lies 7.4 meV per magnetic atom below the state without moments. The atoms that count as magnetic here are 4/5 of the Ti.", "In its magnetic order, a distortion strains the crystal by up to 0.3% and shifts atoms by up to 0.03 Å, which is averaged out in the structure that is given."]}}